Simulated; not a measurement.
{"formula": "Pt3Cu4Au", "space_group": "I4/mmm", "property": "orbital make-up of the electronic states", "method": {"name": "r²SCAN, with Löwdin's projections of the states", "program": "our DFT code", "known_error": "In our tests on 61 crystals, our DFT code and VASP agreed within 0.05 eV on a centre and 1 point on a share nine times in ten, but another choice of orbitals often changes a share by 10 to 60% of itself, and typically moves a centre by 0.1 eV, or by 0.3 for an early metal's d and 0.7 for a metal's p."}, "notes": ["Our DFT code projects the states on free atoms' orbitals, made orthogonal by Löwdin's method, and our own script averages over energy, so counts and shares are approximate.", "A shell's centre is the mean energy of the middle 80% of its filled states, over all its element's atoms, and its marks are the means around their 10% and 90% points. Its count includes its share of the bonds, so a formally empty shell has one too.", "Energies are from the Fermi level, and states are counted down to −12 eV. A shell may have gaps between its marks, so its centre is a mean and needn't be a level. Weight in a distant band can pull a mark far out, and the centre too.", "Densities of states are of both spins, and are converged to about 5%, except beside narrow peaks and in dips. Those at the Fermi level are averaged over about 0.1 eV, so beside a steep edge they take in its tail.", "The rest of the states lies in shells that aren't named, such as most elements' outer s, or in no orbital, as between the atoms. Most metals' empty p shells aren't projected on, so their neighbours' counts and shares take in part of that weight.", "These states are calculated without spin–orbit coupling, which would split Au 5d and Pt 5d."], "structure": {"cell": {"a": 3.939, "c": 14.119}, "sites": [["Pt", "2a", 0, 0, 0], ["Pt", "4e", 0, 0, 0.2492], ["Cu", "8g", 0, 0.5, 0.1267], ["Au", "2b", 0, 0, 0.5]], "relaxed_in": "r²SCAN", "starting_structure": "a calculated one from the Alexandria database"}, "values": {"filled_shells": {"Pt 5d": {"electrons_per_atom": 9.2, "centre_eV": -2.86, "lower_mark_eV": -5.4, "upper_mark_eV": -0.6}, "Cu 3d": {"electrons_per_atom": 9.7, "centre_eV": -2.26, "lower_mark_eV": -4.2, "upper_mark_eV": -0.9}, "Au 5d": {"electrons_per_atom": 9.7, "centre_eV": -4.59, "lower_mark_eV": -6.1, "upper_mark_eV": -1.7}}, "states_at_the_fermi_level_per_eV_per_atom": 0.36, "mean_states_per_eV_per_atom_in_ranges_from_the_fermi_level": {"−1.5 to 0 eV": 1.67, "−0.3 to 0 eV": 0.73, "0 to 0.3 eV": 0.3, "0 to 1.5 eV": 0.26}, "shares_at_the_fermi_level_percent": {"Pt 5d": 43, "Cu 3d": 24, "Au 5d": 4, "the rest": 28}, "states_at_the_fermi_level_per_eV_per_atom_of_its_element": {"Pt 5d": 0.41, "Cu 3d": 0.17, "Au 5d": 0.13}}, "ground_state": {"method": "r²SCAN", "program": "our DFT code", "energy_above_hull_meV_per_atom": 13, "magnetic_order": "none"}, "notes_on_the_results": {"notes": ["Within 1.5 eV of the Fermi level the density of states, per eV and atom and averaged over about 0.1 eV, is highest (2.76) at −1.35 eV. Within 1.5 eV of the Fermi level it is lowest (0.21) at the upper end of that range.", "The remaining notes are on the crystal's structure and ground state.", "Spin–orbit coupling takes the ground state's density of states at the Fermi level from 0.36 to 0.44 per eV per atom."]}, "run_times": {"this_property": ["Our DFT code, r²SCAN single point with density of states (8 atoms, 9×9×9 k-mesh, 17×17×17 k-mesh for the density of states): 19 s on 16 vCPUs (AMD EPYC)."]}}